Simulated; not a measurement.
{"title": "HCl splitting its H–Cl bond, from starts over Ti and O, on hydroxylated anatase TiO₂(001), with 4.7 terminal OH per nm²", "sort": "an etchant's dissociation", "process": "chemical etching, by neutral molecules or atoms in a vacuum, with no ions, light or solvent", "equation": "the surface + HCl(g) → Cl (on 1 Ti) + H (on 1 O)", "notation": "A star marks an atom that is bound to the rest of the solid, a dot a dangling bond, and (g) one molecule or atom in the gas.", "surface": "hydroxylated anatase TiO₂(001), with 4.7 terminal OH per nm².", "molecules": ["HCl, hydrogen chloride"], "series": [{"series": "A molecule parts over two of the surface's atoms (the proton's relay: none; the surface: hydroxylated anatase TiO₂(001), with 4.7 terminal OH per nm²; the atoms to which its halves are drawn: Ti and O)", "what_changes": "the etchant", "here": "HCl"}, {"series": "A molecule parts over two of the surface's atoms (the etchant: HCl; the proton's relay: none; the atoms to which its halves are drawn: a cation and O)", "what_changes": "the surface and its site", "here": "hydroxylated anatase TiO₂(001), with 4.7 terminal OH per nm²; Ti and O"}], "method": {"slab": "The slab was cut from the bulk crystal, with 4 trilayers, of which the lowest 2 are held. Split water has opened every third row of its Ti–O–Ti bridges, at places that were sought with the learned potential PET-MAD and ranked in r²SCAN+rVV10. Its back has the same ending, which is held too. For this record DFT relaxed all but the 63 held atoms of the slab's 126 (Ti₃₆H₁₂O₇₈), in a periodic cell of 11.33 by 11.33 Å at 90° (1.28 nm²) that is 25 Å high.", "dft": "Plane-wave PAW DFT, with a cutoff of 540 eV (around which the plane waves fade out), a 2×2 mesh of k-points shifted from Γ by 0.5 and 0.5 of a step, Gaussian smearing of 0.01 eV and a dipole correction. Each gas is one molecule in a box, at the same cutoff. Structures were converged on r²SCAN+rVV10's own forces, to 0.03 eV/Å unless a doubt says otherwise, by our optimiser, in which a learned potential only chooses the next point. Each energy is then a single point with a search for lower electronic states, magnetic ones included. The values in HSE06-D3(BJ), rev-vdW-DF2, RPBE and ωB97M-V are such single points on r²SCAN+rVV10's structures, and not those methods' own minima or saddles. RPBE has no dispersion term, so can put a state that dispersion binds, as it does a large adsorbed molecule, far too high.", "search": "Paths were searched with the potential PET-MAD (PET-MAD-S 1.6, learned from r²SCAN without spin), with D3(BJ) added. From 3 choices of reacting atoms it relaxed 179 poses with the bonds half made, tried to climb from 26 of them to saddles, and drove the bonds from 16 other starts, and found 39 paths, repeats included. 6 of the lowest paths were then tried in DFT. The record gives one that runs downhill from the gas if there is one, and otherwise the lowest, preferring those without side reactions. Each saddle has a negative curvature in DFT, and was followed down on both sides. A lower path, or another reaction altogether, may exist. Any barrier between the gas and the path's start wasn't searched for in DFT. Beside those counts, a second search from 40 new starts, with another learned potential, offered DFT two further paths. The path that is given came from it. DFT also relaxed an adsorbed form that an earlier search had met on this surface, for this step or another. That gave the adsorbed complex, in which the gas lies 6.8 Å from the nearest of the surface's reacting atoms.", "zero_point_terms": "They are harmonic, from the vibrations of 9 atoms at and around the reacting bonds, with all the others held.", "warnings": "The optimiser's points go through the program's interface for dynamics, which can warn of a trajectory's energy whenever the search jumps to an unrelated structure. A real change of electronic state at a given structure shows against its single point, and is then listed as a doubt."}, "known_errors": ["This sort of step hasn't been checked against measurements. Where 17 saddles from the same search were set against experiments, mostly for small molecules on silicon and metals, r²SCAN+rVV10's energy from the gas was off by 0.38 eV on average (70% of their mean size), and too low in 16.", "In a random 44 steps with a whole barrier, a harder search from another seed moved that by a mean 0.04 eV (3%), and lowered no highest saddle by over 0.05 eV, but in two it found only a barrier 0.3 or 0.5 eV (5 or 48%) higher. Of eight with a partial or stray path, it lowered one by 1.05 eV (75% of those barriers' mean). Of 11 with no barrier, it gave a saddle in one. ", "Energies are electronic ones, extrapolated to no smearing, with no zero-point, thermal or entropy terms and no spin–orbit coupling. They hold for this slab and coverage, and the slab's size wasn't varied for this case."], "doubts": ["Some of these results are doubtful; see the notes after them."], "reacting_bonds": {"mechanism_searched": "The molecule's Cl is drawn towards Ti, but may end elsewhere. Its H is drawn towards O, but may end elsewhere.", "site_and_mechanism": "over two bonded atoms", "bonds_to_break": ["Cl127–H128"], "pairs_that_the_search_drew_together": ["Ti100–Cl127", "O113–H128"]}, "outcome": "One saddle was found on the path.", "values": [{"quantity": "barrier", "definition": "The energy of the saddle less that of the adsorbed complex. The path itself starts 0.24 eV above the latter, and no barrier between those two was calculated.", "eV": {"r²SCAN+rVV10": 0.43, "HSE06-D3(BJ)": 0.45, "rev-vdW-DF2": 0.49, "RPBE": 0.65, "ωB97M-V": 0.46}, "agreement": "The slab's 4 methods with dispersion span 0.06 eV, or 14% of r²SCAN+rVV10's value.", "zero_point_term_to_add_eV": {"r²SCAN+rVV10": -0.06}}, {"quantity": "saddle's energy from the gas", "definition": "The energy of the saddle less that of the reactants apart. It's negative where the saddle lies below the gas's level.", "eV": {"r²SCAN+rVV10": -0.09, "HSE06-D3(BJ)": -0.09, "rev-vdW-DF2": 0.0, "RPBE": 0.44, "ωB97M-V": 0.08}, "agreement": "The slab's 4 methods with dispersion disagree on the sign, and span 0.17 eV. RPBE, without dispersion, has the opposite sign to r²SCAN+rVV10.", "zero_point_term_to_add_eV": {"r²SCAN+rVV10": -0.02}}, {"quantity": "reverse barrier", "definition": "The energy of the saddle less that of the path's end.", "eV": {"r²SCAN+rVV10": 0.36, "HSE06-D3(BJ)": 0.36, "rev-vdW-DF2": 0.3, "RPBE": 0.2, "ωB97M-V": 0.51}, "agreement": "The slab's 4 methods with dispersion span 0.21 eV, or 58% of r²SCAN+rVV10's value.", "zero_point_term_to_add_eV": {"r²SCAN+rVV10": -0.13}}, {"quantity": "adsorption energy", "definition": "The energy of the adsorbed complex less that of the reactants apart. It's negative where the gas binds, before it reacts. Only places near the reacting sites were searched.", "eV": {"r²SCAN+rVV10": -0.53, "HSE06-D3(BJ)": -0.54, "rev-vdW-DF2": -0.49, "RPBE": -0.21, "ωB97M-V": -0.38}, "agreement": "The slab's 4 methods with dispersion agree on the sign, and span 0.16 eV, or 30% of r²SCAN+rVV10's value. RPBE, without dispersion, has the same sign as r²SCAN+rVV10.", "zero_point_term_to_add_eV": {"r²SCAN+rVV10": 0.04}}, {"quantity": "reaction energy", "definition": "The energy of the path's end less that of the reactants apart. It's negative where the step releases energy. The product is the minimum in which this path ends, and may not be the lowest.", "eV": {"r²SCAN+rVV10": -0.46, "HSE06-D3(BJ)": -0.46, "rev-vdW-DF2": -0.3, "RPBE": 0.24, "ωB97M-V": -0.43}, "agreement": "The slab's 4 methods with dispersion agree on the sign, and span 0.16 eV, or 35% of r²SCAN+rVV10's value. RPBE, without dispersion, has the opposite sign to r²SCAN+rVV10.", "zero_point_term_to_add_eV": {"r²SCAN+rVV10": 0.11}}, {"quantity": "reaction energy to the lowest product found", "definition": "The energy of the same bond's splitting, to the lowest product of a separate search over sites and conformers, which a learned potential proposed and DFT relaxed. No path to that product was calculated. This case's series take this value. Its route or site: over two bonded atoms. In it Ti100 is bonded to O109, O94, O91, O83, O113 and Cl127; O113 is bonded to H128, Ti105 and Ti100; Cl127 is bonded to Ti100; H128 is bonded to O113. The lowest product also has Ti106–O116 formed, which its energy includes.", "eV": {"r²SCAN+rVV10": -0.7, "HSE06-D3(BJ)": -0.6, "rev-vdW-DF2": -0.48, "RPBE": 0.12, "ωB97M-V": -0.69}, "agreement": "The slab's 4 methods with dispersion agree on the sign, and span 0.22 eV, or 31% of r²SCAN+rVV10's value. RPBE, without dispersion, has the opposite sign to r²SCAN+rVV10."}], "rate_constants": {"about": "log₁₀ of rates in s⁻¹ over one saddle at one site, by harmonic transition-state theory. Each takes its method's energies, and r²SCAN+rVV10's quantum vibrations of the atoms that the zero-point terms cover, with those under 50 cm⁻¹ raised to that. The spread is that of the methods with dispersion. It isn't the whole error, since tunnelling, other paths, anharmonic motion and the other atoms' entropy are left out. None is given where a barrier is too low for the theory, or from a molecule that the method binds by under 3kT. They haven't been checked against measurements, and aren't rates of growth or etching.", "tables": [{"of": "From the gas over the saddle. It's for a free site and an ideal gas at 1 Torr, and holds while adsorbed molecules mostly desorb again. None is given where they would mostly fill the site.", "rates": [{"celsius": 25, "log10_per_second": {"r²SCAN+rVV10": 4.8, "HSE06-D3(BJ)": 4.8, "rev-vdW-DF2": 3.3, "RPBE": -4.2, "ωB97M-V": 2.0}, "spread_in_decades": 2.8}, {"celsius": 250, "log10_per_second": {"r²SCAN+rVV10": 4.0, "HSE06-D3(BJ)": 4.0, "rev-vdW-DF2": 3.1, "RPBE": -1.1, "ωB97M-V": 2.4}, "spread_in_decades": 1.6}, {"celsius": 600, "log10_per_second": {"r²SCAN+rVV10": 3.7, "HSE06-D3(BJ)": 3.7, "rev-vdW-DF2": 3.2, "RPBE": 0.6, "ωB97M-V": 2.7}, "spread_in_decades": 1.0}]}, {"of": "From the adsorbed complex over the saddle. The molecule can desorb instead, so this doesn't rank gases by how readily they react.", "rates": [{"celsius": 25, "log10_per_second": {"r²SCAN+rVV10": 6.4, "HSE06-D3(BJ)": 6.2, "rev-vdW-DF2": 5.4, "RPBE": 2.8, "ωB97M-V": 6.0}, "spread_in_decades": 1.0}, {"celsius": 250, "log10_per_second": {"r²SCAN+rVV10": 9.2, "HSE06-D3(BJ)": 9.1, "rev-vdW-DF2": 8.7, "RPBE": 7.2, "ωB97M-V": 9.0}, "spread_in_decades": 0.5}, {"celsius": 600, "log10_per_second": {"r²SCAN+rVV10": 10.8, "HSE06-D3(BJ)": 10.7, "rev-vdW-DF2": 10.5, "RPBE": null, "ωB97M-V": 10.7}, "spread_in_decades": 0.3}]}, {"of": "Backwards from the path's end over the saddle.", "rates": [{"celsius": 25, "log10_per_second": {"r²SCAN+rVV10": 8.6, "HSE06-D3(BJ)": 8.6, "rev-vdW-DF2": 9.7, "RPBE": 11.3, "ωB97M-V": 6.2}, "spread_in_decades": 3.5}, {"celsius": 250, "log10_per_second": {"r²SCAN+rVV10": 10.3, "HSE06-D3(BJ)": 10.3, "rev-vdW-DF2": 11.0, "RPBE": 11.9, "ωB97M-V": 9.0}, "spread_in_decades": 2.0}, {"celsius": 600, "log10_per_second": {"r²SCAN+rVV10": 11.3, "HSE06-D3(BJ)": 11.3, "rev-vdW-DF2": 11.7, "RPBE": 12.2, "ωB97M-V": 10.4}, "spread_in_decades": 1.3}]}]}, "states": {"about": "All of these are r²SCAN+rVV10's, unless a key names another method. An atom's number is its place in the cell, and a bonded neighbour is any atom within about 1.3 times the sum of the covalent radii, which at a saddle can be a mere contact. Energies count from the surface before the step, with any arriving gas far away. An imaginary wavenumber is from DFT's curvature along a direction that the optimiser's model gave, so its size is a lower limit. Stiff vibrations are the harmonic ones above 1300 cm⁻¹, of the atoms around the reacting bonds alone. A slab's gap and edges are those of the whole thin slab at its k-points, surface states and underside included, so they aren't the material's own. Those points omit Γ, so they can overstate even the slab's gap, and serve only to compare states. Where a molecule has no bound empty level, its LUMO is a state of its box. The dipole is the whole cell's, and is positive where its positive end is on top.", "in_order": [{"state": "the surface before the step", "is": "a minimum", "bonded_neighbours_Å": {"Ti100": "O113 1.80, O109 1.85, O83 1.91, O94 1.92, O91 1.92", "O113": "Ti100 1.80, Ti105 1.82"}, "bader_charges_e": {"Ti100": 2.32, "O113": -1.09}, "gap_eV": {"r²SCAN+rVV10": 3.1, "HSE06-D3(BJ)": 4.25}, "band_edges_from_the_vacuum_eV": {"r²SCAN+rVV10": {"highest_filled": -7.99, "lowest_empty": -4.9}, "HSE06-D3(BJ)": {"highest_filled": -8.79, "lowest_empty": -4.54}}, "dipole_e_Å": 0.01}, {"state": "the arriving gas", "is": "a molecule of HCl", "lengths_Å": {"Cl127–H128": 1.28}, "stiff_vibrations_per_cm": [2974], "bonded_neighbours_Å": {"Cl127": "H128 1.28", "H128": "Cl127 1.28"}, "bader_charges_e": {"Cl127": -0.29, "H128": 0.29}, "homo_lumo_gap_eV": {"r²SCAN+rVV10": 7.77, "HSE06-D3(BJ)": 8.29}}, {"state": "the adsorbed complex", "is": "a minimum off the path, the lowest that was found with the gas whole, which may lie at another site", "energy_eV": -0.53, "lengths_Å": {"Cl127–H128": 1.37, "H128–O117": 1.5, "Cl127–H125": 2.1}, "stiff_vibrations_per_cm": [1801], "bonded_neighbours_Å": {"O117": "H120 1.00, Ti107 1.81", "H125": "O118 0.99", "Cl127": "H128 1.37", "H128": "Cl127 1.37"}, "bader_charges_e": {"O117": -1.18, "H125": 0.62, "Cl127": -0.49, "H128": 0.46, "sum over the atoms from the gas": -0.03}, "gap_eV": {"r²SCAN+rVV10": 2.88, "HSE06-D3(BJ)": 3.92}, "dipole_e_Å": -0.32}, {"state": "the path's start", "is": "a minimum", "energy_eV": -0.29, "lengths_Å": {"Cl127–H128": 1.3, "Ti100–Cl127": 3.64, "O113–H128": 1.93}}, {"state": "the saddle", "is": "a saddle", "energy_eV": -0.09, "lengths_Å": {"Cl127–H128": 1.47, "Ti100–Cl127": 2.82, "O113–H128": 1.29}, "imaginary_wavenumber_per_cm": 451, "stiff_vibrations_per_cm": [1312], "bonded_neighbours_Å": {"Ti100": "O109 1.83, O94 1.90, O113 1.90, O91 1.93, O83 1.93, Cl127 2.82", "O113": "Ti105 1.83, Ti100 1.90", "Cl127": "H128 1.47, Ti100 2.82", "H128": "Cl127 1.47"}, "bader_charges_e": {"Ti100": 2.34, "O113": -1.15, "Cl127": -0.55, "H128": 0.51, "sum over the atoms from the gas": -0.05}, "gap_eV": {"r²SCAN+rVV10": 2.89, "HSE06-D3(BJ)": 3.92}, "dipole_e_Å": -0.15}, {"state": "the path's end", "is": "a minimum", "energy_eV": -0.46, "lengths_Å": {"Cl127–H128": 2.28, "Ti100–Cl127": 2.35, "O113–H128": 0.97}, "stiff_vibrations_per_cm": [3642], "bonded_neighbours_Å": {"Ti100": "O109 1.82, O94 1.91, O91 1.92, O113 2.05, O83 2.08, Cl127 2.35", "O113": "H128 0.97, Ti105 1.90, Ti100 2.05", "Cl127": "Ti100 2.35", "H128": "O113 0.97"}, "bader_charges_e": {"Ti100": 2.33, "O113": -1.23, "Cl127": -0.63, "H128": 0.63, "sum over the atoms from the gas": 0.0}, "gap_eV": {"r²SCAN+rVV10": 2.85, "HSE06-D3(BJ)": 3.87}, "dipole_e_Å": -0.06}]}, "structures": {"about": "Positions in Å of the reacting groups and the atoms that hold them, with the vacuum along +z. The minima and saddles are r²SCAN+rVV10's. The slab is periodic in its plane, so two bonded atoms may be printed a cell apart.", "the path's start": "O83 11.32 9.39 13.43; O91 9.43 9.40 14.98; O94 13.20 9.42 14.99; Ti100 11.31 9.41 15.34; Ti105 11.33 6.08 15.50; O109 11.29 11.10 16.07; O113 11.32 7.78 16.17; Cl127 13.03 8.99 18.52; H128 12.38 8.19 17.73", "the saddle": "O83 11.33 9.39 13.48; O91 9.46 9.36 15.00; O94 13.20 9.37 15.00; Ti100 11.34 9.41 15.40; Ti105 11.32 5.96 15.47; O109 11.25 11.17 15.92; O113 11.27 7.66 16.15; Cl127 12.15 9.25 18.10; H128 11.72 8.13 17.26", "the path's end": "O83 11.32 9.31 13.47; O91 9.47 9.31 15.02; O94 13.16 9.29 15.05; Ti100 11.31 9.44 15.54; Ti105 11.33 5.78 15.41; O109 11.33 11.26 15.50; O113 11.30 7.50 16.21; Cl127 11.14 9.74 17.86; H128 11.08 7.57 17.16"}, "notes_on_the_results": {"doubts": ["The spacing of the opened rows is this cell's, and the slab leaves out the real clean face's reconstruction. One OH in six gives no hydrogen bond."]}, "run_times": ["search for the step's paths with the learned potential PET-MAD and D3(BJ) (128 atoms): 4,897 s on 16 vCPUs (AMD EPYC).", "starts for a second search with the learned potential PET-MAD and D3(BJ) (128 atoms): 530 s on 8 vCPUs (AMD EPYC).", "searches for saddles and their ends with a learned potential, and not DFT (128 atoms): 17 s on one shared H100.", "single points on a second search's paths with the learned potential PET-MAD and D3(BJ) (128 atoms): 289 s on 4 vCPUs (AMD EPYC).", "r²SCAN+rVV10 relaxation, with the learned potential PET-MAD choosing the steps, 10 runs (126 to 128 atoms): 70 to 600 s each on 16 vCPUs (AMD EPYC, AMD EPYC 9755, Intel Xeon).", "r²SCAN+rVV10 single point, with a search for lower electronic states, 13 runs (126 to 128 atoms): 205 to 851 s each on 16 vCPUs (AMD EPYC, AMD EPYC 9755, Intel Xeon, Intel Xeon 6975P-C).", "r²SCAN+rVV10 relaxation of a molecule in the DFT code, with the learned potential PET-MAD choosing the steps (2 atoms): 11 s on 8 vCPUs (AMD EPYC).", "r²SCAN+rVV10 single point of a molecule in the DFT code, with a search for lower electronic states (2 atoms): 15 s on 8 vCPUs (AMD EPYC).", "r²SCAN+rVV10 search for saddles and their ends in the DFT code, with the learned potential PET-MAD choosing the steps (128 atoms): 2,560 s on 16 vCPUs (AMD EPYC).", "search for the lowest product with the learned potential PET-MAD and D3(BJ) (128 atoms): 880 s on 16 vCPUs (AMD EPYC).", "rev-vdW-DF2 single point, with a search for lower electronic states, 2 runs (126 to 128 atoms): 101 to 160 s each on 16 vCPUs (AMD EPYC).", "RPBE single point, with a search for lower electronic states, 2 runs (126 to 128 atoms): 137 to 190 s each on 16 vCPUs (AMD EPYC, Intel Xeon).", "HSE06-D3(BJ) single point, with a search for lower electronic states (128 atoms): 1,370 s on 16 vCPUs (AMD EPYC).", "a run of the DFT code that needed more memory (128 atoms): 1,737 s on 16 vCPUs (Intel Xeon).", "ωB97M-V single point, with a search for lower electronic states (128 atoms): 3,784 s on 32 vCPUs (Intel Xeon).", "rev-vdW-DF2 single point of a molecule in the DFT code, with a search for lower electronic states (2 atoms): 12 s on 8 vCPUs (AMD EPYC).", "RPBE single point of a molecule in the DFT code, with a search for lower electronic states (2 atoms): 6 s on 8 vCPUs (AMD EPYC).", "HSE06-D3(BJ) single point of a molecule in the DFT code, with a search for lower electronic states (2 atoms): 14 s on 8 vCPUs (AMD EPYC).", "ωB97M-V single point of a molecule in the DFT code, with a search for lower electronic states (2 atoms): 33 s on 8 vCPUs (AMD EPYC).", "HSE06-D3(BJ) single point, with a search for lower electronic states (126 atoms): 33 s on one H200.", "ωB97M-V single point, with a search for lower electronic states (126 atoms): 80 s on one H200.", "rev-vdW-DF2 single points on 3 structures in the DFT code, with a search for lower electronic states (128 atoms): 694 s on 16 vCPUs (Intel Xeon 6975P-C).", "RPBE single points on 3 structures in the DFT code, with a search for lower electronic states (128 atoms): 826 s on 16 vCPUs (AMD EPYC 9755).", "HSE06-D3(BJ) single points on 3 structures in the DFT code, with a search for lower electronic states (128 atoms): 102 s on one H100.", "ωB97M-V single points on 3 structures in the DFT code, with a search for lower electronic states (128 atoms): 263 s on one H100.", "r²SCAN+rVV10 force constants by finite differences in the DFT code, 4 runs (126 to 128 atoms): 940 to 2,240 s each on 16 vCPUs (AMD EPYC, AMD EPYC 9755, Intel Xeon).", "r²SCAN+rVV10 force constants by finite differences in the DFT code (2 atoms): 27 s on 8 vCPUs (AMD EPYC)."]}